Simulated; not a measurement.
{"formula": "MgZn7Se8", "space_group": "F-43m", "property": "a dopant's or impurity's charge states, levels and formation energy", "of": {"defect": "Sr on Zn's site", "site": ["Zn", "4b", 0.5, 0.5, 0.5]}, "series": ["Guests on Zn's site in MgZn7Se8 (F-43m)", "Sr on Zn's site in different crystals"], "results": {"r²SCAN": {"method": {"name": "r²SCAN supercell at one k-point, searched from several starting structures in PBEsol, corrected for its size, and set against HSE06's band edges, with the energies of the states that are stable or nearly so from a larger supercell of 128 atoms", "program": "VASP 6.6.1 for the supercells and the alignment of the band edges, and our DFT code for the host's permittivities, gap in HSE06 and competing phases, with our own scripts for the search, the relaxations and the size correction", "known_error": "As it's run here, against 16 measured levels of s and p elements on a site (12 in Si or Ge), this method was 0.09 eV off on average, or 7% of the gap (34% at worst), where guessing mid-gap is 31% off. That passed our mark. It gave no value for 2 more. The tests of the method as it's run here weren't blind: the calculation, and our rules for which values count, were refined after results on those cases had been seen, though nothing was fitted to them. Formation energies were checked only for 8 interstitial 3d metals in Si, and were 0.43 eV (16%) from measured ones on average, and mostly too low.", "formation_energies": "They are VASP's, all raised by 0.02 eV, which is our DFT code's difference from it on single points at a charge of 0, each with its own elements. That is because VASP's PAW files here are lighter."}, "values": {"host_band_gap_in_HSE06_eV": 2.5, "stable_charges": [0], "transition_levels": [], "formation_energy_with_fermi_level_at_valence_band_top_eV": {"+2": 1.91, "0": 1.59}, "formation_energy_with_fermi_level_in_mid_gap_eV": 1.59, "growth_for_these_energies": {"favours_the_defect": "most", "chemical_potentials_from_elements_at_0_K_eV": {"Sr": -4.68, "Zn": -1.67}, "in_equilibrium_with": ["the phases into which the crystal would decompose, in its place", "solid ZnSe from the Materials Project", "solid SrSe from the Materials Project"]}}, "bader_charges": {"method": "Bader's partition of r²SCAN's density in our DFT code, on VASP's structures and spins, in units of e. They are usually much smaller than formal charges.", "by_the_cell's_charge": {"0": {"guest": 1.49, "atom_that_it_replaces": 0.84, "nearest_neighbours": [{"element": "Se", "count": 4, "mean_charge": -1.0, "in_the_perfect_crystal": -0.84}]}}}, "second_code": {"method": "Our DFT code repeated the stable states in r²SCAN as single points on VASP's structures and spins, with its own PAW files and its own energies of the elements. It then searched each for a lower electronic state, with the spin free and the atoms held. The structures, the band edges, any change in a larger supercell and any hydrogen-like estimate are taken from the first calculation, so those aren't checked.", "formation_energy_from_the_elements_in_mid_gap": {"VASP_eV": -1.44, "dft_eV": -1.42, "difference_as_percent": 1.3}, "search_by_charge": {"0": "It found no state more than 0.05 eV lower."}}}, "HSE06": {"method": {"name": "HSE06 supercell at one k-point, with the atoms relaxed from where r²SCAN left them after a search in PBEsol, and corrected for its size, with r²SCAN's changes of energy in a larger supercell of 128 atoms", "program": "Our DFT code, after the semilocal runs in VASP 6.6.1, with our own scripts for the search, the relaxations and the size correction", "known_error": "As it's run here, against 18 measured levels of s and p elements on a site (13 in Si or Ge), this method was 0.08 eV off on average, or 9% of the gap (36% at worst), and mostly too high, where guessing mid-gap is 32% off. That passed our mark. The tests of the method as it's run here weren't blind: the calculation, and our rules for which values count, were refined after results on those cases had been seen, though nothing was fitted to them."}, "values": {"host_band_gap_eV": 2.5, "stable_charges": [0], "transition_levels": []}}, "DD-RSH-CAM": {"method": {"name": "DD-RSH-CAM supercell at one k-point, with the atoms relaxed from where r²SCAN left them after a search in PBEsol, and corrected for its size, with r²SCAN's changes of energy in a larger supercell of 128 atoms", "program": "Our DFT code, after the semilocal runs in VASP 6.6.1, with our own scripts for the search, the relaxations and the size correction", "known_error": "As it's run here, against 16 measured levels of s and p elements on a site (13 in Si or Ge), this method was 0.10 eV off on average, or 10% of the gap (42% at worst), and mostly too high, where guessing mid-gap is 31% off. That passed our mark. It gave no value for 2 more. The tests of the method as it's run here weren't blind: the calculation, and our rules for which values count, were refined after results on those cases had been seen, though nothing was fitted to them."}, "values": {"host_band_gap_eV": 3.2, "stable_charges": [2, 0], "further_charges_may_be_stable": true, "transition_levels": [{"charges": "+2/0", "above_valence_band_eV": 0.18, "below_conduction_band_eV": 3.02}]}}}, "agreement": "The functionals r²SCAN, HSE06 and DD-RSH-CAM disagree on whether this defect can turn positive (a donor level): in r²SCAN and HSE06 it is stable at a charge of 0; in DD-RSH-CAM at +2 and 0. A level counts here however deep it is, and needn't dope the crystal. Further charges may be stable in DD-RSH-CAM. No level has a value in two of them. These results aren't independent: the hybrids start from r²SCAN's structures and spins, or from each other's, and try no other charge, and r²SCAN takes HSE06's band edges.", "formation_energy_from_the_elements_in_mid_gap": {"about": "The guest comes from its element at 0 K, and any atom that it replaces returns to its own, so no compound limits their chemical potentials. The Fermi level is in the middle of HSE06's gap, and each method has its own lowest charge there. The elements have r²SCAN's structures and magnetic orders in each method, but for weak moments and moves worth under 0.05 eV, and any change that r²SCAN found in a larger supercell is added in each. Unless it's noted otherwise, the r²SCAN and rev-vdW-DF2 values are VASP's, shifted by our DFT code's difference from it on single points in r²SCAN. The HSE06 value comes from the same code and supercells as its levels, with no dispersion forces. The rev-vdW-DF2 value comes from single points in VASP on r²SCAN's structures and spins, at each charge within 0.5 eV of the lowest in r²SCAN. HSE06's and rev-vdW-DF2's formation energies haven't been checked against measurements.", "r²SCAN": {"program": "VASP, shifted towards our DFT code", "charge": 0, "energy_eV": -1.42}, "HSE06": {"program": "our DFT code", "charge": 0, "energy_eV": -1.13, "by_charge_with_fermi_level_at_valence_band_top_eV": {"0": -1.13}}, "rev-vdW-DF2": {"program": "VASP, shifted towards our DFT code", "charge": 0, "energy_eV": -1.17}, "agreement": {"on_the_sign": "they agree", "spread_eV": 0.29, "spread_as_percent_of_the_mean_size": 23}}, "explaining_quantities": {"about": "These are for the first supercell, and the charges that came out stable, except those whose energy is only an estimate. Each functional relaxes from the last one's structure, and stops once it's predicted to gain under 8 meV more (16 in r²SCAN, after its first step), so distances may be a few hundredths of an Å off its own minimum, or still the last one's. One k-point can split bonds that should be equal, by as much as 6% for a soft centre in a narrow gap, and so a splitting of that size doesn't show a real distortion. A guest's move off its site may be false too. Orbitals are Kohn–Sham ones at the supercell's one k-point, which misses the band edges, and count from that functional's own valence-band top with no correction for the cell's charge, so they aren't transition levels. The nearest atoms needn't all be bonded.", "host_band_edges_on_r²SCAN's_structure_with_the_mean_potentials_aligned": {"r²SCAN": {"valence_band_top_eV": 0.0, "conduction_band_bottom_eV": 1.95}, "HSE06": {"valence_band_top_eV": -0.34, "conduction_band_bottom_eV": 2.16}}, "host_static_permittivity_in_r²SCAN_principal_values": [9.2, 9.2, 9.2], "r²SCAN": {"moments_and_shares": "within VASP's atomic spheres", "nearest_atoms_of_the_replaced_atom_Å": {"Se": [2.47, 2.47, 2.47, 2.47]}, "by_charge": {"0": {"no_atom_moved_in_this_functional": true, "nearest_atoms_Å": {"Se": [2.86, 2.86, 2.87, 2.89]}, "guest_off_its_site_Å": 0.03, "largest_move_of_a_host_atom_Å": 0.41, "the_cell's_moment_μB": 0, "highest_filled_orbital": {"eV": -0.1, "percent_on_the_guest": 2}, "lowest_empty_orbital": {"eV": 2.84, "percent_on_the_guest": 0}}}}, "HSE06": {"moments_and_shares": "Hirshfeld's and Voronoi's, in our DFT code", "nearest_atoms_of_the_replaced_atom_Å": {"Se": [2.47, 2.47, 2.47, 2.47]}, "by_charge": {"0": {"nearest_atoms_Å": {"Se": [2.84, 2.84, 2.84, 2.84]}, "guest_off_its_site_Å": 0.03, "largest_move_of_a_host_atom_Å": 0.38, "the_cell's_moment_μB": 0, "highest_filled_orbital": {"eV": -0.13, "percent_on_the_guest": 1}, "lowest_empty_orbital": {"eV": 3.4, "percent_on_the_guest": 1}}}}, "DD-RSH-CAM": {"moments_and_shares": "Hirshfeld's and Voronoi's, in our DFT code", "nearest_atoms_of_the_replaced_atom_Å": {"Se": [2.47, 2.47, 2.47, 2.47]}, "by_charge": {"+2": {"nearest_atoms_Å": {"Se": [2.85, 2.85, 2.9, 3.23, 3.24, 3.38, 3.45], "Zn": [3.22, 3.23, 3.33]}, "guest_off_its_site_Å": 1.69, "largest_move_of_a_host_atom_Å": 1.02, "the_cell's_moment_μB": 0, "highest_filled_orbital": {"eV": -0.19, "percent_on_the_guest": 1}, "lowest_empty_orbital": {"eV": 3.08, "percent_on_the_guest": 2}}, "0": {"nearest_atoms_Å": {"Se": [2.84, 2.84, 2.84, 2.86]}, "guest_off_its_site_Å": 0.03, "largest_move_of_a_host_atom_Å": 0.39, "the_cell's_moment_μB": 0, "highest_filled_orbital": {"eV": -0.13, "percent_on_the_guest": 2}, "lowest_empty_orbital": {"eV": 4.08, "percent_on_the_guest": 1}}}}}, "structure": {"host": {"relaxed_in": "r²SCAN", "relaxed_by": "our DFT code", "cell": {"a": 11.404}, "sites": [["Mg", "4a", 0, 0, 0], ["Zn", "4b", 0.5, 0.5, 0.5], ["Zn", "24g", 0.0001, 0.25, 0.25], ["Se", "16e", 0.128, 0.128, 0.128], ["Se", "16e", 0.6251, 0.6251, 0.6251]], "starting_structure": "an ordered model of a disordered alloy, made by putting other elements into a structure from the Materials Project or the Crystallography Open Database and relaxing it with the learned potential PET-OMat"}, "defect_in_r²SCAN": {"supercell_vectors_Å": [[0.0, 11.404, 0.0], [-11.404, 0.0, 0.0], [0.0, 0.0, 11.404]], "the_16_nearest_atoms_from_the_guest_by_charge_Å": {"0": [["Se", 1.64, 1.64, 1.68], ["Se", -1.68, 1.64, -1.64], ["Se", 1.64, -1.68, -1.64], ["Se", -1.66, -1.67, 1.67], ["Zn", -0.02, 2.9, -2.9], ["Zn", 2.9, 2.9, 0.03], ["Zn", 2.9, -0.02, -2.9], ["Zn", -0.02, 2.9, 2.94], ["Zn", -2.94, 2.9, 0.02], ["Zn", -2.94, -0.02, -2.9], ["Zn", -0.02, -2.94, -2.9], ["Zn", 2.9, -0.02, 2.94], ["Zn", 2.91, -2.94, 0.02], ["Zn", -2.93, -0.02, 2.94], ["Zn", -2.93, -2.94, 0.02], ["Zn", -0.02, -2.94, 2.94]]}}}, "notes": {"on all the methods": ["Charges from +2 to −2 were calculated, in a supercell of 64 atoms whose images lie 11.4 Å apart. There, at one mean-value k-point, away from Γ, VASP relaxed 53 defect structures with PBEsol, and then, with r²SCAN, the best at each charge that the defect held. A relaxation stops, often at its first step in the second functional, once it is predicted to gain under 4 meV more in the first or 8 meV in the second (16 after its first step), and that gain is counted. One that runs out of steps may have up to 50 meV left. The size correction (after Kumagai and Oba) uses a static permittivity of 9.2. Of the structures in PBEsol, 16 began from random distortions on the reported site, at charges of +2 and 0, and twelve of these came to no usable end. Where PBEsol left other forms near the best there, the lowest few were relaxed in r²SCAN too. Last, one in PBEsol began from the best structure of a nearby charge. That stage found no clearly lower state that is counted. Each of two sites of Zn had its own search through the charges. The numbers here are for the site Zn1, on which the defect costs least in r²SCAN, to within 0.1 eV, in mid-gap.", "The levels on the other site are only for information, and are from r²SCAN's energies in the first supercell, counted from HSE06's valence-band top. On Zn2 it costs 0.11 eV more in mid-gap, and has no level in the gap.", "An electron that might trap itself beside it wasn't sought.", "Only the nearest neighbours are listed, so longer bonds may be left out.", "An element's sites are numbered in the order in which the structure lists them.", "Every value leaves out spin–orbit coupling, which in r²SCAN narrows the host's gap by 0.12 eV (6%).", "The host was relaxed with its symmetry kept. On a coarser k-mesh that both codes took, VASP's gap with the supercell's PAW files differs from our DFT code's in HSE06 by −0.019 eV (−0.7%), and in DD-RSH-CAM by −0.023 eV (−0.7%).", "DD-RSH-CAM's share of exact exchange comes from the electronic permittivity in r²SCAN, and wasn't made self-consistent. Fitted to the screening in the random-phase approximation on r²SCAN's bands, its inverse range is 1.22 Å⁻¹.", "The search can still miss a lower structure. In 91 settled defects of a random sample, twelve further random starting structures at each charge that they held lowered the least energy at some Fermi level by over 0.1 eV in 11, in r²SCAN's first supercell. The median of those falls was 0.4 eV (17% of the gap), and the largest 1.9 eV. Counting unstable charges too, 27 of 424 states fell by over 0.1 eV. This record's values include no such further random structures.", "To scale any error here, 0.1 eV is 4% of this crystal's gap in HSE06. The tests and other runs of ours that the methods' notes cite mostly used earlier builds of the programs."], "on r²SCAN": ["Aligned by the mean electrostatic potential, HSE06's valence-band top lies 0.34 eV below r²SCAN's, and its conduction-band bottom 0.20 eV above r²SCAN's, whose gap is 1.95 eV with the supercell's settings. Unless it is said below, a deep level stays put while those edges move, so its depth changes by that edge's shift.", "With r²SCAN, VASP also relaxed the states that are stable or nearly so in a larger supercell, of 128 atoms whose images lie 16.1 Å apart, and corrected them likewise. That changed their energies by 0.00 eV at 0. The results include those changes, while the structures are the first cell's. Any other charge takes the change of the nearest one that was repeated. Counting from the valence-band top, the first cell alone gave no level in the gap.", "The defect is neutral at every Fermi level, with no level in the gap. No positive state was found to be stable in the gap (though the crossing (+2/0) lies only 0.16 eV inside the valence band).", "At a charge of 0, it has 4 Se at 2.87 Å, where Zn had 4 Se at 2.47 Å.", "At a charge of +2 it or the atoms near it can rearrange, but the best such structure that was found misses being stable by 0.31 eV where it comes nearest: it has 7 Se at 2.88 to 3.47 Å and 3 Zn at 3.22 to 3.31 Å, where Zn had 4 Se at 2.47 Å, and lies 1.7 Å off the site, and 2 Se atoms have moved 1.0 Å off their sites, and two Se have formed a bond of 2.43 Å.", "These energies put the crystal 8 meV per atom above its competing phases of other formulas, which is within the functional's error, so it is taken as level with them, which narrows the chemical potentials' range or fixes them.", "The supercell's shape and volume were held, and the strain around this Sr reaches its images, so the formation energies may be too high or too low.", "HSE06 often makes so wide a gap too narrow, by a few tenths of an eV or, in the widest, by over 2 eV, so levels may lie further from one edge or both than is given, and one just inside the true gap may be missed. The edges' error also passes into the formation energies of charged states, and of those with a shallow or localised carrier.", "The chemical potentials rest on energies at 0 K in r²SCAN, by our DFT code, of the elements, the host and any competing phases, each relaxed within its symmetry and searched for lower magnetic states in small cells. Those phases were picked from lists of known and predicted crystals by earlier calculations and learned potentials' estimates, so one may have been missed. Unmeasured cells that seem to be only the host with a little of the guest weren't counted.", "The formation energy depends only on the difference between the two chemical potentials, and other pairs may give the same."], "on HSE06": ["Our DFT code then relaxed the perfect cell and two of the defect's structures in HSE06, on the same lattice. The perfect cell's atoms hardly moved. The valence-band top and the gap of 2.50 eV are HSE06's by our DFT code for the crystal's own cell, whose atoms were relaxed likewise, but on a k-mesh and with its symmetry kept. That hardly changed the gap.", "At each structure's end our DFT code searched for a lower electronic state, with the net spin free. The atoms were held in that search, so it can miss a state that is lower only once they have moved. For the states that count it found none more than 0.03 eV lower.", "With r²SCAN, VASP also relaxed the states that are stable or nearly so in a larger supercell, of 128 atoms whose images lie 16.1 Å apart, and corrected them likewise. That changed their energies by 0.00 eV at 0. HSE06 wasn't run in that cell, and its energies at those charges are given the same changes. Any other charge takes the change of the nearest one that was repeated.", "The defect is neutral at every Fermi level, with no level found in the gap. No positive state was found to be stable in the gap (though the crossing (+2/0) lies only 0.11 eV inside the valence band). No negative state was found to be stable in the gap.", "Counting from the valence-band top, the study from r²SCAN's energies, in the same gap, has no level in the gap.", "At a charge of 0, it has 4 Se at 2.84 Å, where Zn had 4 Se at 2.47 Å.", "At a charge of +2 it can rearrange, but the best such structure that was found misses being stable by 0.22 eV where it comes nearest: it has 7 Se at 2.88 to 3.48 Å and 3 Zn at 3.23 to 3.31 Å, where Zn had 4 Se at 2.47 Å, and lies 1.7 Å off the site, and 2 Se atoms have moved 1.0 Å off their sites, and two Se have formed a bond of 2.39 Å.", "The defect's own relaxation in HSE06 gained 0.02 eV at +2 and 0.00 eV at 0.", "HSE06 often makes so wide a gap too narrow, by a few tenths of an eV or, in the widest, by over 2 eV, so levels may lie further from one edge or both than is given, and one just inside the true gap may be missed."], "on DD-RSH-CAM": ["Our DFT code then relaxed the perfect cell and two of the defect's structures in DD-RSH-CAM, on the same lattice. The perfect cell's atoms moved by up to 0.01 Å, which gained 0.02 eV, and the defect's structures were given the same moves beforehand. The valence-band top and the gap of 3.20 eV are DD-RSH-CAM's by our DFT code for the crystal's own cell, whose atoms were relaxed likewise, but on a k-mesh and with its symmetry kept. That hardly changed the gap. DD-RSH-CAM's share of exact exchange falls from 100% at short range to 16% at long range, which is the inverse of the crystal's electronic permittivity, and is half way between at 0.4 Å.", "At each structure's end our DFT code searched for a lower electronic state, with the net spin free. The atoms were held in that search, so it can miss a state that is lower only once they have moved. For the states that count it found none more than 0.03 eV lower.", "With r²SCAN, VASP also relaxed the states that are stable or nearly so in a larger supercell, of 128 atoms whose images lie 16.1 Å apart, and corrected them likewise. That changed their energies by 0.00 eV at 0. DD-RSH-CAM wasn't run in that cell, and its energies at those charges are given the same changes. Any other charge takes the change of the nearest one that was repeated.", "As the Fermi level rises through the gap, the defect's charge goes from +2 to 0. (+2/0) lies 0.18 eV above the valence-band top and 3.02 eV below the conduction-band bottom. It takes more than one electron at once, and there the charge +1 lies at most 0.18 eV higher (which is what a free hole adds to the charge of 0), so the size of any negative U isn't known. No negative state was found to be stable in the gap.", "Counting from the valence-band top, the study from r²SCAN's energies, in HSE06's gap of 2.5 eV, has no level in the gap.", "At a charge of 0, it has 4 Se at 2.85 Å, where Zn had 4 Se at 2.47 Å. At a charge of +2, it has 7 Se at 2.85 to 3.45 Å and 3 Zn at 3.22 to 3.33 Å, where Zn had 4 Se at 2.47 Å, and lies 1.7 Å off the site, and 2 Se atoms have moved 0.9 to 1.0 Å off their sites, and two Se have formed a bond of 2.39 Å.", "The defect's own relaxation in DD-RSH-CAM gained 0.05 eV at +2 and 0.01 eV at 0.", "That near the valence-band top, and at so high a charge, (+2/0) may not lie in the gap at all, given the error of the correction for the cell's size.", "This Sr has no valence electron left to give once the defect's charge is 0, so at +2 the further holes are on the host's atoms."]}, "run_times": ["HSE06 single point, with a search for lower states, in our DFT code (64 atoms): 235 s on 8 vCPUs (AMD EPYC).", "HSE06 relaxation, with a search for lower states, in our DFT code, 3 runs (64 atoms): 91 to 862 s each on 8 vCPUs (AMD EPYC, Intel Xeon).", "HSE06 band edges of the host in our DFT code (16 atoms): 20 s on 16 vCPUs (AMD EPYC).", "HSE06 relaxation of the host's own cell in our DFT code (16 atoms): 105 s on 8 vCPUs (Intel Xeon).", "HSE06 band edges of the host in our DFT code (16 atoms): 64 s on 8 vCPUs (AMD EPYC).", "DD-RSH-CAM single point, with a search for lower states, in our DFT code (64 atoms): 280 s on 8 vCPUs (AMD EPYC).", "DD-RSH-CAM relaxation, with a search for lower states, in our DFT code, 3 runs (64 atoms): 210 to 613 s each on 8 vCPUs (AMD EPYC, Intel Xeon).", "DD-RSH-CAM band edges of the host in our DFT code (16 atoms): 48 s on 16 vCPUs (AMD EPYC).", "DD-RSH-CAM relaxation of the host's own cell in our DFT code (16 atoms): 224 s on 8 vCPUs (Intel Xeon).", "DD-RSH-CAM band edges of the host in our DFT code (16 atoms): 260 s on 8 vCPUs (Intel Xeon).", "HSE06 single point of a reference in our DFT code, 2 runs (1 to 2 atoms): 14 to 15 s each on 8 vCPUs (AMD EPYC, Intel Xeon).", "r²SCAN single point, with a search for lower states, in our DFT code, 2 runs (64 atoms): 57 to 63 s each on 8 vCPUs (AMD EPYC).", "r²SCAN single point of a reference in our DFT code, 2 runs (1 to 2 atoms): 3 to 4 s each on 8 vCPUs (AMD EPYC)."]}